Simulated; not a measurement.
{"formula": "GaN", "space_group": "F-43m", "property": "the electronic and static permittivities, Born charges and optical vibrations at Γ", "method": {"name": "the dielectric response, starting from the crystal as relaxed in r²SCAN+D4", "program": "our DFT code", "run_in": "r²SCAN+D4", "as_run": ["Our DFT code calculated the response to a field by perturbation theory in r²SCAN, and the vibrations at Γ from displacements in r²SCAN+D4, for the relaxed crystal."], "by_quantity": ["birefringence: r²SCAN, of the electrons alone, at long wavelengths; in size", "electronic permittivity: r²SCAN", "refractive index: r²SCAN, of the electrons alone, at long wavelengths"], "in_general": "Perturbation theory gives the electronic permittivity and, except in most magnets, the Born charges. Where it can't take the ground state's functional, another stands in. Harmonic vibrations give the ions' part. Against measurements, r²SCAN's electronic permittivity was typically 5% off (HSE06's 2%), at worst 31% high or 66% low, and the top frequency 3%. Across 120 crystals, r²SCAN's static permittivity was typically 4% off below 20, and 21% above. Our DFT code gives the electrons' response and force constants. A repeat uses VASP. Our own scripts take slopes where runs give only forces or Berry phases, impose symmetry and sum rules, find the modes, and apply Gonze and Lee's formulas."}, "notes": ["Our DFT code calculated the response to a field by perturbation theory in r²SCAN, and the vibrations at Γ from displacements in r²SCAN+D4, for the relaxed crystal."], "structure": {"cell": {"a": 4.483}, "sites": [["Ga", "4a", 0, 0, 0], ["N", "4c", 0.25, 0.25, 0.25]], "relaxed_in": "r²SCAN+D4", "starting_structure": "a calculated one from the Open Quantum Materials Database"}, "values": {"electronic_permittivity": "5.46 (in r²SCAN)", "static_permittivity": 9.8, "refractive_index": "2.336 (in r²SCAN)", "birefringence": "0 (in r²SCAN)", "lowest_optical_vibration_at_Γ_in_cm⁻¹": 554, "highest_vibration_at_Γ_without_the_longitudinal_shift_in_cm⁻¹": 554, "highest_vibration_at_Γ_with_the_longitudinal_shift_in_cm⁻¹": 743}, "notes_on_the_results": {"notes": ["Electronic permittivity ε∞, with the ions held: 5.46. Well below the gap and above the vibrations, the mean gives a refractive index of 2.336.", "Born charges in e, as means over directions: Ga +2.67, N −2.67.", "Static permittivity, with the ions free and the cell held: 9.80. The ions' part comes from the vibration at 554 cm⁻¹, whose kinetic energy is 83% N and 17% Ga.", "Optical vibrations at Γ, without the longitudinal shift, in cm⁻¹: 554* (×3). Those marked * are infrared-active. With the field that a long polar wave brings, the highest frequency in any direction is 743 cm⁻¹."]}, "run_times": {"this_calculation": ["Our DFT code, r²SCAN+D4 finite-difference Γ-point phonons with their ground state (2 atoms, 9×9×9 k-mesh): 6 s on 4 vCPUs (AMD EPYC).", "Our DFT code, r²SCAN DFPT permittivity and Born charges with their ground state (2 atoms, 9×9×9 k-mesh, 10×10×10 k-mesh for the field's response in a reduced basis): 26 s on 4 vCPUs (AMD EPYC).", "Together these used 2.1 vCPU-minutes."]}}